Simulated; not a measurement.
{"formula": "Sc6Zn23Si", "space_group": "Fm-3m", "property": "relaxed structure and formation energy", "method": {"name": "r²SCAN", "program": "dft", "known_error": "On alloys and other crystals with few anions or none in our tests, it missed measured formation enthalpies by 0.05 eV per atom and volumes by 1.5% on average. Its competing phases and elements may have used any of our builds. Put on one zero, their energies agreed within 0.13 meV per atom in nine of ten, but about one magnetic run in fifty ended in another state."}, "notes": ["A learned potential took the relaxation's first steps, and DFT finished it. No distortion of lower symmetry was looked for, except any that an order of spins or orbitals brings, so the crystal may be unstable against one.", "The hull is built from a list of measured and predicted phases of these elements, in the same method. Most of those were relaxed by a learned potential and then loosely by DFT, which in a few left the potential's cell as it was.", "In our tests the cohesive energies of 22 transition metals missed by 0.4 eV per atom on average, and a compound carries its elements' errors in proportion.", "The states at the Fermi level are averaged over about 0.1 eV.", "A label such as Zn1 counts that element's sites, in the structure's order.", "The formation energy is relative to hcp Sc (ferromagnetic in r²SCAN, unlike the real metal; the moments lower that metal by about 40 meV per Sc atom), hcp Zn and diamond Si.", "Our list of phases has no other structure of this formula, so none was compared."], "values": {"formation_energy_eV_per_atom": -0.345, "energy_above_hull_meV_per_atom": 0, "cohesive_energy_eV_per_atom": 2.43, "band_gap_eV": 0.0, "states_at_fermi_level_per_eV_per_atom": 0.31, "unenhanced_sommerfeld_coefficient_mJ_per_K2_per_mol_of_atoms": 0.73, "density_g_per_cm3": 6.42, "volume_Å3_per_atom": 15.54, "magnetic_order": "none", "dimensions_of_bonding": 3, "is_polar": false, "nearest_neighbours_Å": {"Zn–Zn": 2.51, "Sc–Si": 2.61}, "neighbours": {"Sc": "1 Si at 2.61 Å and 12 Zn (4 at 2.95, 4 at 2.96 and 4 at 3.11 Å)", "Zn1": "8 Zn at 2.64 Å [cube]", "Zn2": "8 Zn (4 at 2.51 and 4 at 2.67 Å) and 4 Sc at 3.11 Å [icosahedron]", "Zn3": "10 Zn (7 at 2.64 to 2.69 and 3 at 3.05 Å) and 3 Sc at 2.96 Å", "Zn4": "9 Zn (3 at 2.51, 3 at 2.69 and 3 at 2.92 Å) and 3 Sc at 2.95 Å [icosahedron]", "Si": "6 Sc at 2.61 Å [octahedron]"}, "shortest_distances_of_other_pairs_Å": {"Zn–Si": 3.54, "Sc–Sc": 3.69}, "lowest_mixture_of_other_formulas": [{"formula": "Sc3Zn17", "space_group": "Im-3", "share_of_atoms": 0.625, "formation_energy_eV_per_atom": -0.263, "structure_is_from": "the Materials Project"}, {"formula": "ScZn3", "space_group": "Pnma", "share_of_atoms": 0.225, "formation_energy_eV_per_atom": -0.359, "structure_is_by_analogy": true}, {"formula": "Sc3Zn4Si2", "space_group": "P-62m", "share_of_atoms": 0.15, "formation_energy_eV_per_atom": -0.606, "structure_is_by_analogy": true}], "energy_above_that_mixture_meV_per_atom": -9}, "structure": {"cell": {"a": 12.308}, "sites": [["Sc", "24e", 0.2881, 0, 0], ["Zn", "4a", 0, 0, 0], ["Zn", "24d", 0, 0.25, 0.25], ["Zn", "32f", 0.1237, 0.1237, 0.1237], ["Zn", "32f", 0.3338, 0.3338, 0.3338], ["Si", "4b", 0.5, 0.5, 0.5]], "relaxed_in": "r²SCAN", "before_relaxation": {"source": "a guess, made by putting other elements into another crystal's structure, and relaxing or resizing it with learned potentials", "space_group": "Fm-3m", "cell": {"a": 12.293}, "sites": [["Sc", "24e", 0.2873, 0, 0], ["Zn", "4a", 0, 0, 0], ["Zn", "24d", 0, 0.25, 0.25], ["Zn", "32f", 0.1238, 0.1238, 0.1238], ["Zn", "32f", 0.3335, 0.3335, 0.3335], ["Si", "4b", 0.5, 0.5, 0.5]]}}, "notes_on_the_results": {"notes": ["The relaxed crystal is itself among the listed phases, one built by analogy with a form of Zr₆Zn₂₃Si.", "No lower state came from starting with parallel or opposed spins."]}, "run_times": {"relaxation_and_ground_state": ["The learned potential PET-MAD, first guess at the structure, which DFT may not use (30 atoms): 7 s on 4 vCPUs (AMD EPYC).", "r²SCAN single point, 5 runs (30 atoms): from 19 s (4×4×4 k-mesh, light settings) to 48 s (4×4×4 k-mesh, spin-polarised, light settings) on 4 vCPUs (Intel Xeon), summing to 2.9 min.", "r²SCAN single point, 6 runs: from 16 s (30 atoms, 4×4×4 k-mesh, spin-polarised, light settings) to 34 s (60 atoms, 32 k-points, spin-polarised, light settings) on 16 vCPUs (Intel Xeon), summing to 2.8 min.", "r²SCAN relaxation (30 atoms, 5×5×5 k-mesh, 5 steps): 17 s on 16 vCPUs (Intel Xeon).", "r²SCAN single point with band energies (30 atoms, 5×5×5 k-mesh, bands at 29 k-points): 31 s on 16 vCPUs (Intel Xeon).", "Together these used 70 vCPU-minutes."]}}